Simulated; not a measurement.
{"formula": "Ni2Ir", "space_group": "I4/mmm", "property": "orbital make-up of the electronic states", "method": {"name": "r²SCAN, with Löwdin's projections of the states", "program": "our DFT code", "known_error": "In our tests on 61 crystals, our DFT code and VASP agreed within 0.05 eV on a centre and 1 point on a share nine times in ten, but another choice of orbitals often changes a share by 10 to 60% of itself, and typically moves a centre by 0.1 eV, or by 0.3 for an early metal's d and 0.7 for a metal's p."}, "notes": ["Our DFT code projects the states on free atoms' orbitals, made orthogonal by Löwdin's method, and our own script averages over energy, so counts and shares are approximate.", "A shell's centre is the mean energy of the middle 80% of its filled states, over all its element's atoms, and its marks are the means around their 10% and 90% points. Its count includes its share of the bonds, so a formally empty shell has one too.", "Energies are from the Fermi level, and states are counted down to −12 eV. A shell may have gaps between its marks, so its centre is a mean and needn't be a level. Weight in a distant band can pull a mark far out, and the centre too.", "Densities of states are of both spins, and are converged to about 5%, except beside narrow peaks and in dips. Those at the Fermi level are averaged over about 0.1 eV, so beside a steep edge they take in its tail.", "The rest of the states lies in shells that aren't named, such as most elements' outer s, or in no orbital, as between the atoms. Most metals' empty p shells aren't projected on, so their neighbours' counts and shares take in part of that weight.", "These states are calculated without spin–orbit coupling, which would split Ir 5d.", "The remaining notes are on the crystal's structure and ground state.", "r²SCAN can give a metal moments that are too large, or that the real one lacks, and can choose the wrong order."], "structure": {"cell": {"a": 2.609, "c": 10.603}, "sites": [["Ni", "4e", 0, 0, 0.3297], ["Ir", "2a", 0, 0, 0]], "relaxed_in": "r²SCAN", "starting_structure": "a calculated one from the Alexandria database"}, "values": {"filled_shells": {"Ni 3d": {"electrons_per_atom": 8.7, "centre_eV": -2.31, "lower_mark_eV": -4.4, "upper_mark_eV": -0.7}, "Ir 5d": {"electrons_per_atom": 8.0, "centre_eV": -3.68, "lower_mark_eV": -6.3, "upper_mark_eV": -0.7}}, "states_at_the_fermi_level_per_eV_per_atom": 1.01, "mean_states_per_eV_per_atom_in_ranges_from_the_fermi_level": {"−1.5 to 0 eV": 1.56, "−0.3 to 0 eV": 1.12, "0 to 0.3 eV": 1.09, "0 to 1.5 eV": 0.78}, "shares_at_the_fermi_level_percent": {"Ni 3d": 62, "Ir 5d": 30, "the rest": 8}, "states_at_the_fermi_level_per_eV_per_atom_of_its_element": {"Ni 3d": 0.95, "Ir 5d": 0.91}}, "ground_state": {"method": "r²SCAN", "program": "our DFT code", "energy_above_hull_meV_per_atom": 73, "magnetic_order": "ferromagnetic"}, "notes_on_the_results": {"notes": ["Within 1.5 eV of the Fermi level the density of states, per eV and atom and averaged over about 0.1 eV, is highest (2.21) at the lower end of that range. Within 1.5 eV of the Fermi level it is lowest (0.31) at the upper end of that range.", "The remaining notes are on the crystal's structure and ground state.", "Another structure of this formula, one from Alexandria in space group Cmcm, lies 26 meV per atom below the crystal."]}, "run_times": {"this_property": ["Our DFT code, r²SCAN single point with density of states (3 atoms, 14×14×14 k-mesh, 26×26×26 k-mesh for the density of states, spin-polarised): 21 s on 16 vCPUs (Intel Xeon)."]}}